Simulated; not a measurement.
{"formula": "Hf3TiO8", "space_group": "P-1", "property": "point defect", "of": {"defect": "Gd on Hf's site", "site": ["Hf", "2i", 0.2154, 0.2859, 0.4804]}, "method": {"name": "r²SCAN supercell at one k-point, searched from several starting structures in PBEsol, relaxed in VASP, given its energies by single points in our DFT code, corrected for its size, and set against HSE06's band edges, with VASP's changes of energy in a larger supercell of 192 atoms, with the 4f electrons of Gd held in the core, as many as Gd³⁺ has, but only in VASP", "program": "VASP 6.6.1 for the supercells' structures, with our DFT code for their energies, our DFT code for the band edges and the permittivity, and pydefect 0.10.1 for the correction", "known_error": "This sort of defect wasn't checked systematically, but donors' levels deeper than 0.1 eV were 0.4 eV from measured ones on average, and anion vacancies' 0.6 eV; any level at which the 4f shell of Gd gains or loses an electron is missing, and so is any charge that needs one, and localised holes were up to 0.8 eV too deep; formation energies were 0.5 eV off for Schottky and Frenkel pairs, nearly all in halides, and a like calculation of neutral oxygen vacancies was 0.8 eV off; those tests had no larger supercell. All those tests but the oxygen vacancies' had VASP's energies for the supercells, and not our DFT code's. The cells weren't relaxed again in our DFT code, which would usually change the energies only slightly."}, "notes": ["The remaining notes are on the crystal's structure and ground state.", "In a wide-gap oxide of Ti, V, Nb, Ta, Mo or W, the gap in r²SCAN is typically 0 to 15% below the measured edge of absorption, by our tests."], "caution": "Some of these results are doubtful; see the notes after them.", "values": {"host_band_gap_eV": 4.59, "stable_charges": null, "transition_levels": [{"charges": "0/-1", "above_valence_band_eV": null, "below_conduction_band_eV": null}], "formation_energy_with_fermi_level_at_valence_band_top_eV": {"0": null, "-1": 3.17}, "formation_energy_with_fermi_level_in_mid_gap_eV": 0.88, "growth_for_these_energies": {"favours_the_defect": "most", "chemical_potentials_from_elements_at_0_K_eV": {"Gd": -8.21, "Hf": -9.21}, "in_equilibrium_with": ["the phases into which the crystal would decompose, in its place", "O₂ gas at 1000 K and 1 bar", "solid HfO₂ from the Materials Project", "solid TiO₂ from the Materials Project", "solid Gd₂Ti₄O₁₁ (structure by analogy)"]}, "unpaired_electrons_outside_4f_shells": {"0": 1, "-1": 0}}, "structure": {"cell": {"a": 5.044, "b": 5.26, "c": 10.203, "alpha": 90.66, "beta": 90.83, "gamma": 99.17}, "sites": [["Hf", "2i", 0.2154, 0.2859, 0.4804], ["Hf", "2i", 0.2183, 0.2916, 0.9786], ["Hf", "2i", 0.2201, 0.794, 0.7704], ["Ti", "2i", 0.2484, 0.7938, 0.2731], ["O", "2i", 0.0391, 0.0346, 0.6243], ["O", "2i", 0.0505, 0.0217, 0.1219], ["O", "2i", 0.0613, 0.533, 0.6248], ["O", "2i", 0.0633, 0.5293, 0.1342], ["O", "2i", 0.4273, 0.6471, 0.407], ["O", "2i", 0.426, 0.6567, 0.9168], ["O", "2i", 0.4337, 0.137, 0.3383], ["O", "2i", 0.4449, 0.16, 0.8323]], "relaxed_in": "r²SCAN", "starting_structure": "an ordered model of a disordered alloy, made by putting other elements into a structure from the Materials Project or the Crystallography Open Database and relaxing it with the learned potential PET-OMat"}, "ground_state": {"method": "r²SCAN", "program": "our DFT code", "energy_above_hull_meV_per_atom": 27, "magnetic_order": "none"}, "notes_on_the_results": {"notes": ["Charges from +1 to −1 were calculated, in a supercell of 96 atoms whose images lie 10.5 Å apart. There, at one mean-value k-point, away from Γ, VASP relaxed 81 defect structures with PBEsol, and then, with r²SCAN, the best at each charge that the defect held. A relaxation stops, often at its first step in the second functional, once it is predicted to gain under 4 meV more in the first or 8 meV in the second, and that gain is counted. One that runs out of steps may have up to 50 meV left. The size correction (after Kumagai and Oba) uses a static permittivity of 18 to 30 by axis. Each of three sites of Hf had its own search through the charges. The numbers here are for the site Hf1, on which the defect costs least in r²SCAN, to within 0.05 eV, at a charge of 0.", "Aligned by the mean electrostatic potential, HSE06's valence-band top lies 0.67 eV below r²SCAN's, and its conduction-band bottom 0.63 eV above r²SCAN's, whose gap is 3.29 eV with the supercell's settings. These values leave out spin–orbit coupling, which hardly changes the ground state's gap. Unless it is said below, a deep level stays put while those edges move, so its depth changes by that edge's shift.", "The formation energies and levels are from single points in our DFT code with r²SCAN, at the same k-point, on the structures that VASP relaxed: the perfect cell's and the defect's at charges of +1 and −1. The elements' energies are our DFT code's too, as the chemical potentials are. The structures, the spins, the orbitals that decide which states count, the trapped hole's binding, the changes in the larger supercell and the relaxation that follows a capture are VASP's. So are r²SCAN's own gap and band edges above. Any other structure's energy is VASP's, plus the two codes' difference at the nearest of those charges. In our DFT code, Gd's seven 4f electrons are in the valence, with their spins parallel to any others.", "With r²SCAN, VASP also relaxed the states that are stable or nearly so in a larger supercell, of 192 atoms whose images lie 13.4 Å apart, and corrected them likewise. That changed their energies by −0.03 eV at +1, +0.14 eV at 0 with the hole trapped and −0.04 eV at −1. The results include those changes, while the structures, the relaxation that follows a capture and any other state's energy are the first cell's. Counting from the valence-band top, the first cell alone gave (+1/0) at 0.80 eV; (0/−1) at 0.85 eV. Not all of that is settled.", "At a charge of −1, it has 7 O at 2.19 to 2.34 Å, where Hf had 7 O at 2.06 to 2.20 Å. At a charge of +1, it has 7 O at 2.18 to 2.36 Å, where Hf had 7 O at 2.06 to 2.20 Å, and one O atom has moved 1.1 Å off its site, and two O have formed a bond of 1.49 Å.", "These energies put the crystal 27 meV per atom above its competing phases of other formulas, which is within the functional's error, so it is taken as level with them, which narrows the chemical potentials' range or fixes them.", "The following capture's numbers are only for information, and aren't settled, since the energy of one of its two charges isn't. At a charge of 0 the defect can capture an electron from the conduction-band bottom, which frees 3.92 eV. The atoms then move, by 3.4 amu^½ Å in mass-weighted distance, and give 1.24 eV to phonons, so the emission peaks at 2.67 eV. Of that relaxation, 0.29 eV is the correction for the cell's size, mostly for the ions' polarisation beyond it. The motion and its forces are only those within the cell. By the forces that set off that motion, the phonons' mean energy is 50 meV, and so the Huang–Rhys factor is 25. That makes the band 0.59 eV wide at half its height in the cold, and 0.68 eV at 300 K. The two states' parabolas cross 1.4 eV up, which is the classical barrier to capture without light. Any error in HSE06's gap passes into these energies. This capture is at the level (0/−1), 0.67 eV above the valence-band top and 3.92 eV below the conduction-band bottom. That isn't among the levels above, since the state at a charge of 0 misses being stable by 0.15 eV where it comes nearest. In that state the hole traps itself. It is shared by two O, which close from 2.69 to 2.34 Å and hold 35% of its orbital each.", "In VASP the 4f electrons of Gd are held in the core, so any band edge, level or trapping that they would bring is left out.", "The levels on the other sites are only for information, and are from r²SCAN's energies in the first supercell, counted from HSE06's valence-band top. On Hf2 it costs 0.01 eV more in mid-gap, and has (+1/−1) at 0.66 eV. On Hf3 it costs 0.31 eV more in mid-gap, and has (+1/−1) at 0.80 eV.", "At a charge of +1, but for the move of the valence-band top to HSE06's, holes are bound hardly more deeply than in the perfect crystal, if at all, and may lie on the host. So that charge isn't counted. The charge 0 misses being stable by 0.15 eV. But its hole is taken to move with the valence-band top from r²SCAN to HSE06, which adds 0.67 eV, while those at +1 aren't, in much the same structure. So it may be stable, and its energy and levels aren't settled. Whether a charge more positive than 0 is stable isn't known, since that turns on an energy that this method can't give.", "These numbers aren't settled, and are only for information. The charges that came out stable are +1 and −1. With the Fermi level at the valence-band top, the formation energy came out at 1.54 eV at a charge of +1 and 2.50 eV at 0. A localised carrier's energy is from an orbital of the distorted cell without it, and moves with its band edge from r²SCAN to HSE06. Counted from the valence-band top, the runs put the level (+1/−1) at 0.82 eV.", "O₂ is taken as no richer than at 1000 K and 1 bar, and all else is at 0 K. With the Fermi level less than 1.42 eV below the conduction-band bottom its energy is below zero, so it would form until it had pushed the Fermi level back.", "This Gd has no valence electron left to give once the defect's charge is −1, so at +1 the further holes are on the host's atoms. Only the nearest neighbours are listed, so longer bonds may be left out. An element's sites are numbered in the order in which the structure lists them. In such a compound of Ti, HSE06's gap may be too wide as well as too narrow, and the levels' depths err with it. The edges' error also passes into the formation energies of charged states, and of those with a shallow or localised carrier."]}, "run_times": {"this_property": ["Our DFT code, r²SCAN single point, 4 runs: from 21 s (24 atoms, 40 k-points) to 4.5 min (96 atoms, 1 k-point, spin-polarised, charged cell) on 4 vCPUs (Intel Xeon), summing to 11 min.", "Our DFT code, HSE06 single point with band energies (24 atoms, 18 k-points, bands at 7 k-points): 2.8 min on 16 vCPUs (AMD EPYC).", "Our DFT code, r²SCAN single point with band energies (24 atoms, 72 k-points, bands at 4 k-points): 32 s on 4 vCPUs (Intel Xeon 6975P-C).", "Our DFT code, r²SCAN DFPT Γ-point phonons, permittivity and Born charges with their ground state (24 atoms, 40 k-points, further k-points of its own for the field's response): 3.3 min on 16 vCPUs (Intel Xeon).", "pydefect, finite-size charge corrections, 104 runs: 2 to 5 s each on 4 vCPUs, summing to 4.3 min.", "Its runs, timed or not, include those on the perfect crystal, and any on an element, but not those behind its hull of competing phases."]}}